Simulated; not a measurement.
{"formula": "Lu5Si3B", "space_group": "P6_3/mcm", "property": "plasma frequency and Fermi velocity", "method": {"name": "r²SCAN", "program": "The DFT code and BoltzTraP2 26.3.1", "known_error": "In our tests on 28 metals, its plasma frequencies missed the measured ones by 13% in the median and were mostly too high, most of all in the magnets Fe and FeSn, at 1.7 and 2.6 times the measured."}, "notes": ["BoltzTraP2 interpolated the bands from 15609 irreducible k-points. The sums over the Fermi surface are at 300 K, without spin–orbit coupling. The plasma frequency is Drude's, unscreened. All electrons are taken to have one mean free path λ, which isn't calculated. Correlations that make electrons heavier are left out."], "structure": {"cell": {"a": 8.277, "c": 6.133}, "sites": [["Lu", "4d", "1/3", "2/3", 0], ["Lu", "6g", 0.2385, 0, 0.25], ["Si", "6g", 0.5999, 0, 0.25], ["B", "2b", 0, 0, 0]], "relaxed_in": "r²SCAN", "starting_structure": "a calculated one from the Materials Project"}, "values": {"plasma_frequency_eV": 2.53, "rms_fermi_velocity_1e5_m_per_s": 2.68, "resistivity_times_mean_free_path_1e-16_ohm_m2": 22.4, "lowest_plasma_frequency_eV": 1.97, "highest_plasma_frequency_eV": 3.38, "resistivity_times_mean_free_path_along_best_axis_1e-16_ohm_m2": 12.7, "resistivity_times_mean_free_path_along_worst_axis_1e-16_ohm_m2": 36.3}, "ground_state": {"method": "r²SCAN", "program": "dft", "energy_above_hull_meV_per_atom": 157, "magnetic_order": "none"}, "notes_on_the_results": {"notes": ["The plasma frequency is 1.97 eV in the ab plane and 3.38 along c, with a root mean square of 2.53. On their own k-mesh, these sums have 0.69 states per eV and atom at the Fermi level.", "The resistivity times λ is 36.3 × 10⁻¹⁶ Ω m² in the ab plane and 12.7 along c, with a harmonic mean of 22.4."]}, "run_times": {"this_property": ["r²SCAN single point with band energies, 64 runs (18 atoms, 175 k-points): from 9 s (bands at 35 k-points) to 2.4 min (bands at 473 k-points) on 16 vCPUs, summing to 48 min.", "BoltzTraP2, band interpolation and Boltzmann transport, 6 runs (18 atoms, 9 bands): from 3 s (128 irreducible k-points) to 71 s (2,200 irreducible k-points) on 4 vCPUs (AMD EPYC), summing to 1.7 min.", "BoltzTraP2, band interpolation and Boltzmann transport, 2 runs (18 atoms, 9 bands): 4.0 min (5,952 irreducible k-points) and 36 min (15,609 irreducible k-points) on 32 vCPUs.", "Together these used 34 vCPU-hours."]}}